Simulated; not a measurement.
{"formula": "La2Au3SnGe4", "space_group": "P-4m2", "property": "orbital make-up of the electronic states", "method": {"name": "r²SCAN, with Löwdin's projections of the states", "program": "our DFT code", "known_error": "In our tests on 61 crystals, our DFT code and VASP agreed within 0.05 eV on a centre and 1 point on a share nine times in ten, but another choice of orbitals often changes a share by 10 to 60% of itself, and typically moves a centre by 0.1 eV, or by 0.3 for an early metal's d and 0.7 for a metal's p."}, "notes": ["Our DFT code projects the states on free atoms' orbitals, made orthogonal by Löwdin's method, and our own script averages over energy, so counts and shares are approximate.", "A shell's centre is the mean energy of the middle 80% of its filled states, over all its element's atoms, and its marks are the means around their 10% and 90% points. Its count includes its share of the bonds, so a formally empty shell has one too.", "Energies are from the Fermi level, and states are counted down to −12 eV, or −17 for La 5d, Sn 5s, Sn 5p, Ge 4s and Ge 4p. A shell may have gaps between its marks, so its centre is a mean and needn't be a level. Weight in a distant band can pull a mark far out, and the centre too.", "Densities of states are of both spins, and are converged to about 5%, except beside narrow peaks and in dips. Those at the Fermi level are averaged over about 0.1 eV, so beside a steep edge they take in its tail.", "The rest of the states lies in shells that aren't named, such as most elements' outer s, or in no orbital, as between the atoms. Most metals' empty p shells aren't projected on, so their neighbours' counts and shares take in part of that weight.", "The d shell of La is wide enough to take in part of the neighbours' states, so its weight in the filled states and at the Fermi level can be too high.", "The f shell of La is empty in the free atom, so its count is mixed in from other states, and its weight in the filled states and at the Fermi level depends much on the projection.", "These states are calculated without spin–orbit coupling, which would split Au 5d and Sn 5p."], "values": {"filled_shells": {"La 5d": {"electrons_per_atom": 2.1, "centre_eV": -3.08, "lower_mark_eV": -8.6, "upper_mark_eV": -0.7}, "La 4f": {"electrons_per_atom": 0.2, "centre_eV": -1.69, "lower_mark_eV": -5.6, "upper_mark_eV": -0.2}, "Au 5d": {"electrons_per_atom": 9.5, "centre_eV": -5.62, "lower_mark_eV": -6.9, "upper_mark_eV": -3.9}, "Sn 5s": {"electrons_per_atom": 1.4, "centre_eV": -7.83, "lower_mark_eV": -11.5, "upper_mark_eV": -2.1}, "Sn 5p": {"electrons_per_atom": 2.4, "centre_eV": -4.54, "lower_mark_eV": -10.0, "upper_mark_eV": -1.3}, "Ge 4s": {"electrons_per_atom": 1.5, "centre_eV": -8.94, "lower_mark_eV": -11.3, "upper_mark_eV": -2.8}, "Ge 4p": {"electrons_per_atom": 2.9, "centre_eV": -3.76, "lower_mark_eV": -7.3, "upper_mark_eV": -0.9}}, "states_at_the_fermi_level_per_eV_per_atom": 0.38, "mean_states_per_eV_per_atom_in_ranges_from_the_fermi_level": {"−1.5 to 0 eV": 0.35, "−0.3 to 0 eV": 0.31, "0 to 0.3 eV": 0.42, "0 to 1.5 eV": 1.32}, "shares_at_the_fermi_level_percent": {"Ge 4p": 38, "La 5d": 19, "Au 5d": 10, "La 4f": 10, "Ge 4s": 7, "Sn 5p": 6, "Sn 5s": 2, "the rest": 8}, "states_at_the_fermi_level_per_eV_per_atom_of_its_element": {"La 5d": 0.36, "La 4f": 0.18, "Au 5d": 0.13, "Sn 5s": 0.079, "Sn 5p": 0.21, "Ge 4s": 0.066, "Ge 4p": 0.36}}, "structure": {"cell": {"a": 4.655, "c": 10.211}, "sites": [["La", "2g", 0, 0.5, 0.2629], ["Au", "1a", 0, 0, 0], ["Au", "2g", 0, 0.5, 0.6169], ["Sn", "1b", 0.5, 0.5, 0], ["Ge", "1c", 0.5, 0.5, 0.5], ["Ge", "1d", 0, 0, 0.5], ["Ge", "2g", 0, 0.5, 0.8608]], "relaxed_in": "r²SCAN", "starting_structure": "a calculated one from the Alexandria database"}, "ground_state": {"method": "r²SCAN", "program": "our DFT code", "energy_above_hull_meV_per_atom": 100, "magnetic_order": "none"}, "notes_on_the_results": {"notes": ["Within 1.5 eV of the Fermi level the density of states, per eV and atom and averaged over about 0.1 eV, is highest (6.88) at the upper end of that range. Within 1.5 eV of the Fermi level it is lowest (0.18) at −0.45 eV."]}, "run_times": {"this_property": ["Our DFT code, r²SCAN single point with density of states (10 atoms, 256 k-points, 1,372-point k-mesh for the density of states): 37 s on 16 vCPUs (AMD EPYC)."]}}